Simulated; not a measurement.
{"formula": "C17H15N3OS", "space_group": "P-1", "property": "electric field gradients and quadrupole couplings", "method": {"name": "r²SCAN+rVV10", "program": "dft", "known_error": "In our tests on 74 crystals, 83 quadrupole couplings of various elements lay typically 10% from the measured ones, and within 25% four times in five, though small ones can be far off."}, "notes": ["The gradients are for atoms at rest. Vzz is the tensor's principal value of largest size. A coupling is the size of eQVzz/h, for the isotope's tabulated quadrupole moment Q (Stone, IAEA, INDC(NDS)-0833, 2021). A site's number counts its element's sites in the structure's order.", "Our tests had no ²H, and no ¹⁴N in a molecule. Where water or a CH₃, NH₃ or NH₄ group turns, a measured coupling is an average, and can be far smaller.", "The remaining notes are on the crystal's structure and ground state.", "In a crystal of molecules, the gap in r²SCAN+rVV10 was typically 35 to 45% narrower than by G₀W₀ in our tests."], "values": {"sites": {"C1": {"Vzz_1e21_V_per_m2": -3.44, "asymmetry": 0.47}, "C2": {"Vzz_1e21_V_per_m2": 1.3, "asymmetry": 0.33}, "C3": {"Vzz_1e21_V_per_m2": -3.28, "asymmetry": 0.57}, "C4": {"Vzz_1e21_V_per_m2": 2.26, "asymmetry": 0.1}, "C5": {"Vzz_1e21_V_per_m2": -1.61, "asymmetry": 0.79}, "C6": {"Vzz_1e21_V_per_m2": -2.04, "asymmetry": 0.27}, "C7": {"Vzz_1e21_V_per_m2": 0.75, "asymmetry": 0.34}, "C8": {"Vzz_1e21_V_per_m2": -2.09, "asymmetry": 0.23}, "C9": {"Vzz_1e21_V_per_m2": 2.55, "asymmetry": 0.27}, "C10": {"Vzz_1e21_V_per_m2": 2.7, "asymmetry": 0.1}, "C11": {"Vzz_1e21_V_per_m2": -2.4, "asymmetry": 0.25}, "C12": {"Vzz_1e21_V_per_m2": 1.82, "asymmetry": 0.49}, "C13": {"Vzz_1e21_V_per_m2": -2.43, "asymmetry": 0.09}, "C14": {"Vzz_1e21_V_per_m2": 2.43, "asymmetry": 0.24}, "C15": {"Vzz_1e21_V_per_m2": 2.93, "asymmetry": 0.1}, "C16": {"Vzz_1e21_V_per_m2": 2.01, "asymmetry": 0.47}, "C17": {"Vzz_1e21_V_per_m2": 3.32, "asymmetry": 0.31}, "H1": {"Vzz_1e21_V_per_m2": 2.87, "asymmetry": 0.08, "isotope": "2H", "quadrupole_coupling_size_MHz": 0.198, "highest_NQR_line_MHz": 0.152}, "H2": {"Vzz_1e21_V_per_m2": 2.84, "asymmetry": 0.04, "isotope": "2H", "quadrupole_coupling_size_MHz": 0.196, "highest_NQR_line_MHz": 0.149}, "H3": {"Vzz_1e21_V_per_m2": 2.73, "asymmetry": 0.04, "isotope": "2H", "quadrupole_coupling_size_MHz": 0.188, "highest_NQR_line_MHz": 0.143}, "H4": {"Vzz_1e21_V_per_m2": 2.79, "asymmetry": 0.04, "isotope": "2H", "quadrupole_coupling_size_MHz": 0.192, "highest_NQR_line_MHz": 0.146}, "H5": {"Vzz_1e21_V_per_m2": 2.72, "asymmetry": 0.03, "isotope": "2H", "quadrupole_coupling_size_MHz": 0.188, "highest_NQR_line_MHz": 0.143}, "H6": {"Vzz_1e21_V_per_m2": 2.73, "asymmetry": 0.08, "isotope": "2H", "quadrupole_coupling_size_MHz": 0.189, "highest_NQR_line_MHz": 0.145}, "H7": {"Vzz_1e21_V_per_m2": 2.83, "asymmetry": 0.03, "isotope": "2H", "quadrupole_coupling_size_MHz": 0.195, "highest_NQR_line_MHz": 0.148}, "H8": {"Vzz_1e21_V_per_m2": 2.8, "asymmetry": 0.04, "isotope": "2H", "quadrupole_coupling_size_MHz": 0.194, "highest_NQR_line_MHz": 0.147}, "H9": {"Vzz_1e21_V_per_m2": 2.92, "asymmetry": 0.08, "isotope": "2H", "quadrupole_coupling_size_MHz": 0.201, "highest_NQR_line_MHz": 0.155}, "H10": {"Vzz_1e21_V_per_m2": 2.74, "asymmetry": 0.07, "isotope": "2H", "quadrupole_coupling_size_MHz": 0.189, "highest_NQR_line_MHz": 0.145}, "H11": {"Vzz_1e21_V_per_m2": 2.96, "asymmetry": 0.09, "isotope": "2H", "quadrupole_coupling_size_MHz": 0.204, "highest_NQR_line_MHz": 0.158}, "H12": {"Vzz_1e21_V_per_m2": 2.93, "asymmetry": 0.07, "isotope": "2H", "quadrupole_coupling_size_MHz": 0.203, "highest_NQR_line_MHz": 0.155}, "H13": {"Vzz_1e21_V_per_m2": 2.72, "asymmetry": 0.06, "isotope": "2H", "quadrupole_coupling_size_MHz": 0.188, "highest_NQR_line_MHz": 0.144}, "H14": {"Vzz_1e21_V_per_m2": 2.97, "asymmetry": 0.1, "isotope": "2H", "quadrupole_coupling_size_MHz": 0.205, "highest_NQR_line_MHz": 0.159}, "H15": {"Vzz_1e21_V_per_m2": 2.71, "asymmetry": 0.07, "isotope": "2H", "quadrupole_coupling_size_MHz": 0.187, "highest_NQR_line_MHz": 0.144}, "O": {"Vzz_1e21_V_per_m2": 13.0, "asymmetry": 0.12, "isotope": "17O", "quadrupole_coupling_size_MHz": 8.06, "highest_NQR_line_MHz": 2.41}, "N1": {"Vzz_1e21_V_per_m2": -8.63, "asymmetry": 0.63, "Vzz_axis": "at 39° to its shortest bond (to C)", "isotope": "14N", "quadrupole_coupling_size_MHz": 4.27, "highest_NQR_line_MHz": 3.87}, "N2": {"Vzz_1e21_V_per_m2": -9.07, "asymmetry": 0.51, "Vzz_axis": "at 39° to its shortest bond (to C)", "isotope": "14N", "quadrupole_coupling_size_MHz": 4.48, "highest_NQR_line_MHz": 3.93}, "N3": {"Vzz_1e21_V_per_m2": -9.91, "asymmetry": 0.1, "Vzz_axis": "at 89° to its shortest bond (to C)", "isotope": "14N", "quadrupole_coupling_size_MHz": 4.9, "highest_NQR_line_MHz": 3.79}, "S": {"Vzz_1e21_V_per_m2": -22.8, "asymmetry": 0.74, "isotope": "33S", "quadrupole_coupling_size_MHz": 38.2, "highest_NQR_line_MHz": 20.8}}}, "structure": {"cell": {"a": 7.392, "b": 8.185, "c": 12.571, "alpha": 86.15, "beta": 84.4, "gamma": 64.02}, "sites": [["C", "2i", -0.0002, 0.1432, 0.1268], ["C", "2i", 0.0099, 0.2794, 0.0469], ["C", "2i", 0.0852, 0.9556, 0.7247], ["C", "2i", 0.1384, 0.1134, 0.5615], ["C", "2i", 0.1783, 0.9499, 0.6181], ["C", "2i", 0.2161, 0.1155, 0.4572], ["C", "2i", 0.2784, 0.3341, 0.7446], ["C", "2i", 0.3001, 0.2806, 0.2776], ["C", "2i", 0.3069, 0.4292, 0.2201], ["C", "2i", 0.3036, 0.7875, 0.5681], ["C", "2i", 0.3382, 0.9524, 0.404], ["C", "2i", 0.3824, 0.7895, 0.4636], ["C", "2i", 0.4126, 0.1029, 0.2407], ["C", "2i", 0.4245, 0.4063, 0.1241], ["C", "2i", 0.4641, 0.7677, 0.9142], ["C", "2i", 0.4696, 0.9167, 0.8563], ["C", "2i", 0.4974, 0.777, 0.2428], ["H", "2i", 0.0389, 0.2408, 0.5987], ["H", "2i", 0.0694, 0.215, 0.9703], ["H", "2i", 0.1061, 0.3382, 0.0716], ["H", "2i", 0.1405, 0.6109, 0.9622], ["H", "2i", 0.19, 0.2615, 0.7758], ["H", "2i", 0.2149, 0.5653, 0.2493], ["H", "2i", 0.2239, 0.4613, 0.7867], ["H", "2i", 0.2485, 0.369, 0.6608], ["H", "2i", 0.3393, 0.6591, 0.6109], ["H", "2i", 0.3667, 0.793, 0.9876], ["H", "2i", 0.379, 0.0503, 0.8879], ["H", "2i", 0.4278, 0.5246, 0.0814], ["H", "2i", 0.4125, 0.7015, 0.2736], ["H", "2i", 0.4803, 0.6607, 0.4281], ["H", "2i", 0.4668, 0.8061, 0.1588], ["O", "2i", 0.1085, 0.7986, 0.7782], ["N", "2i", 0.0283, 0.9025, 0.2189], ["N", "2i", 0.0832, 0.9677, 0.1222], ["N", "2i", 0.4064, 0.9511, 0.2966], ["S", "2i", 0.1345, 0.3294, 0.3929]], "relaxed_in": "r²SCAN+rVV10", "starting_structure": "a measured one from the Crystallography Open Database"}, "ground_state": {"method": "r²SCAN+rVV10", "program": "dft", "energy_above_hull_meV_per_atom": 220, "magnetic_order": "none"}, "notes_on_the_results": {"notes": ["By Löwdin's projections, N1's p orbital along the axis of Vzz holds 1.54 electrons, and the two across it 1.12 each on average; N2's p orbital along the axis of Vzz holds 1.55 electrons, and the two across it 1.11 each on average; N3's p orbital along the axis of Vzz holds 1.61 electrons, and the two across it 1.17 each on average. These counts move charge from anions to cations, so they compare only between sites with like neighbours, and to about 0.03 electron. In our tests such counts followed large changes of a gradient, but not always those of about 10%.", "The remaining notes are on the crystal's structure and ground state.", "Its volume ends 7% smaller than in the measured structure from which it began. The calculation leaves out thermal and zero-point expansion."]}, "run_times": {"this_property": ["r²SCAN+rVV10 single point with electric field gradients (74 atoms, 75 k-points): 56 s on 16 vCPUs (Intel Xeon).", "r²SCAN+rVV10 single point (74 atoms, 75 k-points): 67 s on 16 vCPUs (Intel Xeon).", "Together these used 33 vCPU-minutes."]}}